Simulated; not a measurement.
{"material": "amorphous SiO₂/largely crystalline HfO₂ with an oxide layer of 75% Al and 25% Lu", "family": "dipole layers between amorphous silica and largely crystalline hafnia", "design": {"dopant": "Al", "codopant": "Lu", "share": 25}, "added_cations_1e14_per_cm2": {"Al": 5.44, "Lu": 1.81}, "method": "Learned potentials made this structure. NEP89 quenched the two films, and PET-MAD relaxed them, and then, with every mass set to 25 u, melted the middle of the stack at 5000 K, held it at 3200 K for 4.5 ps, cooled it to 1400 K in 9 ps and then to 100 K, and relaxed it. r²SCAN at 500 eV (PAW, Γ point, dipole correction) then relaxed it for up to 12 steps, towards 0.12 eV/Å. Atoms tagged 0 stayed where the potentials put them, and those tagged 2 moved as one body. The undoped stacks' and crystalline oxides' values were calculated beforehand in the DFT code, with the same PAW files. A threshold shift is the vacuum step of a blank, which is the same stack with a layer of HfO₂, less this stack's.", "check_against_measurements": "This method missed its check: for six elements, differences between mean shifts were 0.32 V off, where 0.25 was allowed and predicting no change gives 0.44. That supports a large change's direction, and not its size. The other quantities are unchecked. Measured with Al alone, in other stacks: +40 mV for each 10¹⁴/cm² (Suarez-Segovia et al., IEEE Electron Device Letters), and +0.12 V for 0.56 nm of its oxide (Zheng et al., IEEE Transactions on Electron Devices, 2022). No measured shift was compared for Lu.", "limits": "There is no silicon channel, gate metal or fixed charge, and the layer was put at the interface by hand. The potentials have no explicit long-range electrostatics. PET-MAD's energies favour large dipoles more than r²SCAN's do, so it probably exaggerates differences between layers. The slab's free faces can set its gap. The melt's height is fixed by an assumed volume for each oxide, which the added thickness mostly repeats.", "note": "This is one small glass. Its step scatters from glass to glass by 0.6 to 1.2 V, depending on the layer, so only the mean of many is a prediction. A state's shares are as the DFT code divides it among the atoms, and another division would give other shares.", "zero_of_the_shifts": "The blank only adds HfO₂ to HfO₂, which should shift nothing, yet its vacuum step lies 0.26 ± 0.05 V from that of the stack with no layer, for an unknown cause. So the zero of these shifts is unsure by about that much, and those from the blank were mostly more negative than the measured ones. This layer's mean shift is negative from the blank and positive from the stack with no layer, so the calculation doesn't show which way it moves a threshold.", "threshold_shift_of_all_cells_V": {"mean": -0.041, "standard_error": 0.077, "cells": 127, "mean_from_the_stack_with_no_layer": 0.223}, "r2SCAN": {"vacuum_step_hafnia_less_silica_eV": -1.751, "slab_gap_eV": 4.295, "highest_filled_state_shares": {"O": 0.95, "Si": 0.01, "Hf": 0.01, "Al": 0.02, "Lu": 0.01}, "lowest_empty_state_shares": {"O": 0.54, "Si": 0.01, "Hf": 0.4, "Al": 0.03, "Lu": 0.03}, "threshold_shift_V": 0.29, "largest_force_left_eV_per_angstrom": 0.072, "dopants": {"Al": {"effective_coordination_number": 4.2, "oxygen_bond_angstrom": 1.808, "share_of_its_oxygens_on_Si": 0.2, "share_of_its_oxygens_on_Hf": 0.7}, "Lu": {"effective_coordination_number": 4.68, "oxygen_bond_angstrom": 2.192, "share_of_its_oxygens_on_Si": 0.22, "share_of_its_oxygens_on_Hf": 0.67}}, "Si_O_Si_bridges": 45, "oxygens_on_one_Si": 6, "O_O_bonds": 0}, "structure_from_the_learned_potentials": {"cell_angstrom": [10.5, 10.5, 29.0], "elements": "O Si O O O O O O O O O O O Si Si Si O O Si Si O O O O Si Si O Si Si O Si O Si O O O O Si O Si Si O O O Si O O O O O Si O O O O O O O Si O Si O Si O O Si Si Si Si O O O Hf O O Hf Hf O O O O O O O O O O O O Hf O O O Hf O Hf O O O O O O Hf O Hf O O Hf Hf Hf O O Hf O O O Hf Hf O O O O Hf O Hf Hf O Hf O Hf O Hf O O Hf Hf O O O Hf O O O Hf Al Al Lu O O Al O O Lu O Al O O O Al O Al O O O", "tags": "01100111000100001100110111110001100100111000001010010110000111100011001111121122222111212221111211212221112211212222112211212122112221122211121211111111111111111111", "positions_angstrom": [[9.02, 7.674, 6.239], [8.817, 8.96, 12.218], [2.579, 8.984, 12.674], [6.569, 7.898, 8.849], [5.704, 0.952, 7.891], [0.646, 0.422, 14.618], [5.27, 6.631, 13.268], [2.735, 1.75, 9.732], [7.184, 9.766, 6.302], [5.627, 4.313, 5.673], [6.888, 3.154, 7.558], [1.062, 2.841, 11.481], [9.786, 10.264, 6.199], [10.114, 6.482, 6.577], [3.222, 9.884, 6.52], [6.782, 3.162, 5.93], [8.428, 8.063, 13.476], [3.91, 1.485, 16.48], [4.653, 4.762, 6.939], [9.652, 3.538, 6.214], [3.607, 6.181, 11.091], [1.352, 7.43, 10.932], [3.261, 10.345, 8.071], [5.752, 2.869, 9.901], [5.075, 5.94, 11.834], [2.302, 6.431, 10.09], [1.792, 9.874, 10.307], [1.367, 8.914, 11.545], [9.175, 4.836, 8.836], [6.327, 1.685, 5.439], [5.993, 0.391, 6.367], [6.763, 10.227, 10.143], [3.592, 10.237, 12.828], [0.166, 2.249, 6.072], [3.303, 5.57, 6.514], [0.716, 5.146, 12.558], [5.41, 5.811, 7.905], [2.508, 6.942, 6.931], [5.046, 9.925, 12.169], [5.359, 3.024, 11.459], [7.614, 8.949, 9.509], [2.224, 7.022, 8.524], [3.272, 8.268, 6.439], [9.987, 6.098, 8.169], [8.67, 9.215, 6.73], [1.891, 0.118, 5.898], [8.419, 8.325, 10.774], [4.352, 3.371, 7.776], [6.107, 1.722, 12.066], [10.084, 5.055, 5.767], [0.534, 0.724, 6.602], [9.699, 4.399, 10.32], [1.067, 7.062, 6.22], [2.72, 0.957, 12.248], [5.996, 6.448, 10.649], [8.748, 9.251, 8.351], [8.274, 3.358, 5.358], [9.363, 3.619, 7.797], [5.638, 2.512, 8.364], [3.746, 3.15, 11.644], [6.455, 0.167, 11.698], [5.733, 4.442, 12.084], [0.598, 4.393, 11.143], [4.597, 10.316, 5.799], [0.81, 0.624, 8.231], [6.348, 6.304, 9.105], [2.517, 2.199, 11.26], [3.665, 1.935, 14.935], [2.168, 0.381, 9.121], [7.698, 5.417, 9.1], [7.86, 10.305, 12.433], [1.653, 4.957, 10.03], [3.411, 6.741, 16.993], [5.316, 6.63, 18.079], [7.212, 8.909, 20.031], [1.955, 0.702, 23.209], [3.643, 1.921, 18.463], [0.27, 5.786, 19.071], [3.704, 7.101, 23.641], [3.704, 9.908, 23.582], [7.203, 9.91, 23.589], [7.206, 1.851, 23.64], [3.705, 4.658, 23.587], [8.837, 0.749, 18.993], [8.928, 8.224, 18.377], [5.186, 3.648, 17.818], [8.944, 4.705, 21.633], [4.074, 8.263, 15.908], [8.953, 7.426, 21.826], [8.954, 0.704, 23.212], [5.453, 9.953, 21.628], [6.189, 9.184, 17.708], [3.305, 5.671, 18.855], [5.374, 9.706, 19.504], [4.579, 5.417, 15.76], [1.955, 5.953, 23.214], [7.272, 5.897, 19.356], [8.817, 5.766, 17.15], [8.943, 9.954, 21.628], [3.817, 10.292, 18.185], [7.202, 4.661, 23.595], [5.453, 4.705, 21.633], [5.456, 0.703, 23.213], [7.219, 3.442, 19.928], [5.274, 4.99, 19.326], [3.738, 8.661, 20.052], [3.704, 1.849, 23.64], [0.205, 3.289, 22.114], [1.835, 4.519, 19.485], [1.993, 9.522, 19.252], [1.952, 4.7, 21.631], [1.99, 1.101, 19.374], [3.706, 8.539, 22.111], [1.955, 2.174, 21.822], [5.455, 7.426, 21.828], [1.952, 9.949, 21.626], [4.969, 9.932, 16.215], [9.002, 4.856, 19.465], [0.202, 9.908, 23.579], [0.205, 7.101, 23.64], [5.633, 1.212, 19.119], [0.176, 8.995, 20.031], [0.205, 8.538, 22.11], [10.067, 1.693, 16.473], [7.204, 3.294, 22.117], [7.225, 7.346, 17.809], [7.206, 7.102, 23.642], [3.705, 3.29, 22.113], [0.135, 3.304, 20.016], [0.246, 1.772, 18.431], [0.206, 1.85, 23.639], [8.953, 5.955, 23.217], [5.457, 2.176, 21.828], [3.719, 3.409, 19.98], [8.644, 4.024, 16.128], [5.456, 5.954, 23.218], [8.955, 2.178, 21.826], [0.203, 4.659, 23.585], [6.969, 7.345, 15.749], [7.346, 2.076, 18.499], [2.224, 2.711, 14.718], [1.954, 7.423, 21.824], [2.006, 7.968, 17.933], [7.204, 8.543, 22.114], [7.878, 8.727, 14.989], [10.405, 10.357, 16.081], [0.066, 7.303, 17.322], [9.086, 3.356, 18.082], [6.983, 4.742, 15.191], [8.952, 9.498, 19.686], [3.857, 0.359, 14.357], [1.641, 6.149, 16.023], [1.569, 4.845, 14.384], [6.617, 9.953, 15.183], [0.541, 2.086, 15.0], [10.417, 9.295, 12.138], [4.854, 2.938, 14.645], [10.275, 3.734, 14.913], [5.609, 3.803, 15.996], [7.136, 2.661, 16.567], [5.925, 6.203, 14.829], [1.862, 3.139, 17.955], [0.692, 10.32, 17.681], [9.426, 8.934, 15.89]]}, "structure_after_r2SCAN": {"cell_angstrom": [10.5, 10.5, 29.0], "elements": "O Si O O O O O O O O O O O Si Si Si O O Si Si O O O O Si Si O Si Si O Si O Si O O O O Si O Si Si O O O Si O O O O O Si O O O O O O O Si O Si O Si O O Si Si Si Si O O O Hf O O Hf Hf O O O O O O O O O O O O Hf O O O Hf O Hf O O O O O O Hf O Hf O O Hf Hf Hf O O Hf O O O Hf Hf O O O O Hf O Hf Hf O Hf O Hf O Hf O O Hf Hf O O O Hf O O O Hf Al Al Lu O O Al O O Lu O Al O O O Al O Al O O O", "tags": "01100111000100001100110111110001100100111000001010010110000111100011001111121122222111212221111211212221112211212222112211212122112221122211121211111111111111111111", "positions_angstrom": [[9.02, 7.674, 6.239], [8.736, 8.839, 12.221], [2.515, 8.853, 12.527], [6.569, 7.898, 8.849], [5.704, 0.952, 7.891], [0.417, -0.013, 14.596], [5.084, 6.464, 13.282], [2.758, 1.721, 9.759], [7.184, 9.766, 6.302], [5.627, 4.313, 5.673], [6.888, 3.154, 7.558], [1.063, 2.792, 11.502], [9.786, 10.264, 6.199], [10.114, 6.482, 6.577], [3.222, 9.884, 6.52], [6.782, 3.162, 5.93], [8.285, 7.873, 13.404], [3.626, 1.04, 16.45], [4.653, 4.762, 6.939], [9.652, 3.538, 6.214], [3.558, 6.122, 11.032], [1.239, 7.351, 10.845], [3.261, 10.345, 8.071], [5.731, 2.814, 9.911], [5.005, 5.861, 11.796], [2.253, 6.374, 10.054], [1.718, 9.858, 10.279], [1.264, 8.83, 11.457], [9.175, 4.836, 8.836], [6.327, 1.685, 5.439], [5.993, 0.391, 6.367], [6.781, 10.223, 10.129], [3.534, 10.074, 12.725], [0.166, 2.249, 6.072], [3.303, 5.57, 6.514], [0.638, 5.068, 12.551], [5.41, 5.811, 7.905], [2.508, 6.942, 6.931], [5.002, 9.843, 12.082], [5.35, 2.959, 11.468], [7.615, 8.941, 9.497], [2.224, 7.022, 8.524], [3.272, 8.268, 6.439], [9.987, 6.098, 8.169], [8.67, 9.215, 6.73], [1.891, 0.118, 5.898], [8.37, 8.259, 10.751], [4.352, 3.371, 7.776], [6.086, 1.651, 12.075], [10.084, 5.055, 5.767], [0.534, 0.724, 6.602], [9.671, 4.347, 10.312], [1.067, 7.062, 6.22], [2.727, 0.895, 12.264], [5.95, 6.42, 10.646], [8.748, 9.251, 8.351], [8.274, 3.358, 5.358], [9.363, 3.619, 7.797], [5.638, 2.512, 8.364], [3.737, 3.11, 11.672], [6.427, 0.099, 11.685], [5.739, 4.387, 12.057], [0.568, 4.333, 11.128], [4.597, 10.316, 5.799], [0.81, 0.624, 8.231], [6.348, 6.304, 9.105], [2.52, 2.151, 11.286], [3.389, 1.526, 14.918], [2.168, 0.381, 9.121], [7.698, 5.417, 9.1], [7.794, 10.192, 12.464], [1.619, 4.888, 10.008], [3.08, 6.307, 16.978], [4.942, 6.203, 18.091], [6.839, 8.37, 19.978], [1.581, 0.15, 23.151], [3.277, 1.423, 18.421], [-0.09, 5.271, 19.056], [3.33, 6.549, 23.583], [3.33, 9.356, 23.524], [6.828, 9.358, 23.531], [6.831, 1.3, 23.582], [3.33, 4.107, 23.529], [8.486, 0.227, 18.934], [8.556, 7.727, 18.335], [4.837, 3.227, 17.762], [8.57, 4.154, 21.575], [3.759, 7.823, 15.889], [8.579, 6.875, 21.768], [8.579, 0.153, 23.154], [5.078, 9.402, 21.57], [5.843, 8.707, 17.663], [2.93, 5.166, 18.801], [5.01, 9.209, 19.444], [4.271, 5.022, 15.697], [1.58, 5.401, 23.156], [6.904, 5.354, 19.277], [8.499, 5.246, 17.128], [8.569, 9.402, 21.569], [3.452, 9.816, 18.147], [6.828, 4.109, 23.537], [5.079, 4.153, 21.574], [5.081, 0.152, 23.155], [6.893, 2.892, 19.876], [4.9, 4.512, 19.285], [3.375, 8.156, 19.996], [3.33, 1.297, 23.581], [-0.169, 2.738, 22.056], [1.469, 4.007, 19.43], [1.637, 9.044, 19.224], [1.578, 4.149, 21.573], [1.636, 0.617, 19.356], [3.332, 7.987, 22.052], [1.581, 1.623, 21.764], [5.08, 6.874, 21.77], [1.577, 9.398, 21.568], [4.663, 9.486, 16.165], [8.633, 4.324, 19.407], [-0.172, 9.357, 23.521], [-0.169, 6.549, 23.581], [5.292, 0.715, 19.05], [-0.193, 8.477, 19.965], [-0.169, 7.986, 22.051], [9.72, 1.223, 16.4], [6.83, 2.743, 22.058], [6.874, 6.86, 17.773], [6.832, 6.551, 23.584], [3.331, 2.738, 22.055], [-0.225, 2.773, 19.96], [-0.107, 1.276, 18.373], [-0.168, 1.298, 23.58], [8.579, 5.403, 23.159], [5.082, 1.625, 21.769], [3.352, 2.898, 19.925], [8.327, 3.538, 16.068], [5.081, 5.402, 23.159], [8.58, 1.626, 21.767], [-0.171, 4.107, 23.526], [6.725, 6.914, 15.708], [7.006, 1.56, 18.426], [1.932, 2.272, 14.735], [1.58, 6.872, 21.766], [1.662, 7.497, 17.897], [6.83, 7.992, 22.055], [7.62, 8.312, 14.954], [10.137, 9.893, 16.02], [-0.273, 6.806, 17.317], [8.745, 2.837, 18.018], [6.673, 4.337, 15.175], [8.58, 8.989, 19.637], [3.672, -0.017, 14.323], [1.309, 5.647, 16.058], [1.305, 4.417, 14.381], [6.324, 9.499, 15.153], [0.25, 1.645, 14.972], [10.335, 9.182, 12.115], [4.544, 2.557, 14.611], [9.982, 3.286, 14.841], [5.299, 3.401, 15.966], [6.782, 2.22, 16.515], [5.634, 5.816, 14.804], [1.503, 2.635, 17.888], [0.392, 9.865, 17.626], [9.154, 8.471, 15.885]]}, "run_times": ["melt and quench of 2 cells with the learned potential PET-MAD, 64 runs (164 atoms): 2,126 to 6,002 s each on 4 vCPUs (AMD EPYC, Intel Xeon).", "r²SCAN relaxation, 128 runs (164 atoms): 113 to 1,000 s each on 16 vCPUs (AMD EPYC, Intel Xeon).", "HSE06 single point, 4 runs (164 atoms): 379 to 558 s each on 16 vCPUs (AMD EPYC)."]}